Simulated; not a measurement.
{"formula": "Rb3Pu(PO4)2", "space_group": "C2/m", "property": "band gap", "method": {"name": "HSE06, without phonons or spin–orbit coupling", "program": "dft", "known_error": "We have no test on such magnets, and in our tests on four magnetic dioxides of actinides HSE06 missed the measured gap by 0.3 eV on average."}, "notes": ["Spin–orbit coupling, which is left out, splits a partly filled f shell, and may change this gap markedly.", "Coordinates of k are in the reciprocal axes of the conventional cell.", "The remaining notes are on the crystal's structure and ground state.", "A partly filled 5f shell has several states in r²SCAN, and a calculation can end in one that is up to 0.1 eV per atom above the lowest, with another gap and another ranking of the magnetic orders. An order of the 5f electrons can distort a crystal far more here than it really does: in our tests it strained a cubic one by 3.5%.", "r²SCAN puts the filled 5f levels of plutonium too high and the empty ones too low, so the real gap may be much wider than r²SCAN's, as it was by 1.5 to 2 eV in our tests of three dioxides.", "r²SCAN can choose the wrong magnetic order, or give one to a crystal that really has none."], "caution": "The crystal's structure or ground state is in some doubt; see the notes after the results.", "values": {"band_gap_eV": 3.86, "gap_type": "direct", "valence_top_at": "zone-boundary point k = (0.5, 0.5, −0.5)", "conduction_bottom_at": "zone-boundary point k = (0.5, 0.5, −0.5)", "least_direct_gap_eV": 3.86, "band_gap_with_spin_orbit_eV": null}, "structure": {"cell": {"a": 9.985, "b": 5.747, "c": 8.229, "beta": 91.15}, "sites": [["Rb", "2a", 0, 0, 0], ["Rb", "4i", 0.3138, 0, 0.2376], ["Pu", "2c", 0, 0, 0.5], ["P", "4i", 0.3454, 0, 0.7259], ["O", "4i", 0.2194, 0, 0.6126], ["O", "4i", 0.3045, 0, 0.9025], ["O", "8j", 0.0685, 0.2806, 0.3107]], "relaxed_in": "r²SCAN", "starting_structure": "a calculated one from the Alexandria database"}, "ground_state": {"method": "r²SCAN", "program": "dft", "energy_above_hull_meV_per_atom": 0, "band_gap_eV": 1.25, "band_gap_with_spin_orbit_eV": 1.09, "magnetic_order": "ferromagnetic", "kind_of_order_is_decided_in_this_method": false}, "notes_on_the_results": {"notes": ["Both edges belong to the majority spin.", "The valence bands are as high at the zone-boundary point k = (0.5, 0.5, 0), to within 0.01 eV.", "HSE06 with spin–orbit coupling isn't set up here for magnets. The change that the coupling makes in r²SCAN would leave a gap of 3.70 eV, but what it does to this partly filled shell there needn't hold in HSE06.", "The remaining notes are on the crystal's structure and ground state.", "The crystal's relaxation moved far from the starting structure.", "The crystal's relaxation began in space group P-3m1 with 14 atoms in the primitive cell, and didn't keep that symmetry.", "The ground state's moments on plutonium are the spins alone, without the orbital moments that spin–orbit coupling brings. The real moments on plutonium, and their order, may be quite different, or they may vanish.", "The magnetic order is undecided, since the lowest states are too close to rank with confidence."]}, "run_times": {"this_property": ["HSE06 single point with band energies, 2 runs (14 atoms, 36 k-points, bands at 3 k-points, spin-polarised): 2.2 to 2.4 min each on 16 vCPUs.", "PBEsol+U single point, 2 runs (14 atoms, 16 k-points, spin-polarised): 12 to 18 s each on 4 vCPUs (Intel Xeon).", "PBEsol+U search for the lowest filling of the orbitals (14 atoms, 16 k-points, spin-polarised, light settings): 32 s on 4 vCPUs (Intel Xeon).", "Together these used 78 vCPU-minutes."]}}